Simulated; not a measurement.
{"series": "Gases through monolayer h-BN with a single N vacancy", "what_changes": "the gas", "about": "These values are gathered from the members' own records, and the series may have further members that aren't given here. A pair of members is compared in the methods that have both. The methods disagree on it if two put it in opposite orders, each by more than any stated margin, and it's otherwise too close to tell if one is within that margin. Signs are counted likewise. A percentage is null where the mean size is within the margin. Agreement between methods doesn't show that they're right.", "quantities": [{"quantity": "the highest saddle on the lowest way through that was found, over the free gas and the empty sheet (negative where it's no barrier to a molecule that comes from the gas), in eV", "methods_and_checks": ["Plane-wave PAW DFT in VASP 6.6.1, on a neutral, free-standing sheet. r²SCAN+rVV10 (in TaS₂ and NbS₂, rev-vdW-DF2) relaxed the minima and paths, which the learned potential PET-MAD-S 1.6 proposed, and the other functionals are single points at its structures. Energies are static, with no zero-point terms. This kind missed four of its five marks against measurements, in r²SCAN+rVV10, one of them only for want of two rates. The barriers out of bilayer silica's cage for Ar, Kr and Xe are 1% under, 11% over and 22% over those that we infer from release temperatures on Ru (Zhong et al., Adv. Funct. Mater. 29, 1806583), so their rise from Ar to Xe is 57% too steep. Ten wells on graphene are 19% deeper in all than values scaled from graphite's, and neon's twice as deep. Three wells' heights are within 4%. Of twelve measured limits on rates through perfect sheets, ten are met, and for two we have no rate. We found no measured barrier for a known vacancy, boundary or hole, so those are unchecked. The search can miss a lower path or minimum. Eight random cases were searched again, harder and from another seed: seven gave the same within 2 meV, and one a top 16% higher. In cells 1.8 times as large, three cases on graphene and h-BN had tops and wells within 7%. The other functionals are at the main one's lattice constant, so part of their spread is strain. In graphene and h-BN, RPBE gains about 0.8 eV for each Å by which the sheet's bonds lengthen in all, which can be most of a low barrier, and rev-vdW-DF2 a third of that. On the chalcogenides that turns the relaxations' noise into up to 0.01 eV, or all of helium's well. "], "members": [{"member": "H₂", "note": "There is no barrier to give, as the learned potential found no way on which the gas came through whole and left the sheet's atoms in their places. DFT didn't test that. The search met a minimum in which the gas has broken, 1.57 eV under the free gas in r²SCAN+rVV10, which includes any change in the sheet's own form. The barrier to that wasn't calculated."}, {"member": "He", "r²SCAN+rVV10": 3.65, "HSE06+D3(BJ)": 3.62, "rev-vdW-DF2": 3.61, "RPBE+D3(0)": 3.66}, {"member": "Ne", "r²SCAN+rVV10": 6.01, "HSE06+D3(BJ)": 6.22, "rev-vdW-DF2": 5.94, "RPBE+D3(0)": 6.1}, {"member": "Ar", "r²SCAN+rVV10": 8.48, "HSE06+D3(BJ)": 8.72, "rev-vdW-DF2": 8.65, "RPBE+D3(0)": 9.01}], "agreement": {"margin": 0.05, "all methods": {"on_each_member's_sign": {"agree": 3, "disagree": 0}, "on_each_pair's_order": {"agree": 3, "disagree": 0}}, "HSE06+D3(BJ) against r²SCAN+rVV10": {"on_each_member's_sign": {"agree": 3, "disagree": 0}, "on_each_pair's_order": {"agree": 3, "disagree": 0}, "mean_difference": 0.14, "mean_absolute_difference_as_percent_of_the_mean_size": 2.6, "mean_absolute_difference_in_changes_between_members_as_percent_of_their_mean_size": 5.6}, "rev-vdW-DF2 against r²SCAN+rVV10": {"on_each_member's_sign": {"agree": 3, "disagree": 0}, "on_each_pair's_order": {"agree": 3, "disagree": 0}, "mean_difference": 0.02, "mean_absolute_difference_as_percent_of_the_mean_size": 1.5, "mean_absolute_difference_in_changes_between_members_as_percent_of_their_mean_size": 5.0}, "RPBE+D3(0) against r²SCAN+rVV10": {"on_each_member's_sign": {"agree": 3, "disagree": 0}, "on_each_pair's_order": {"agree": 3, "disagree": 0}, "mean_difference": 0.21, "mean_absolute_difference_as_percent_of_the_mean_size": 3.5, "mean_absolute_difference_in_changes_between_members_as_percent_of_their_mean_size": 10.8}}}, {"quantity": "the lowest unbonded minimum that was found at the opening before any hump of the way through, from above, over the free gas and the empty sheet (negative where it binds), in eV", "methods_and_checks": ["Plane-wave PAW DFT in VASP 6.6.1, on a neutral, free-standing sheet. r²SCAN+rVV10 (in TaS₂ and NbS₂, rev-vdW-DF2) relaxed the minima and paths, which the learned potential PET-MAD-S 1.6 proposed, and the other functionals are single points at its structures. Energies are static, with no zero-point terms. This kind missed four of its five marks against measurements, in r²SCAN+rVV10, one of them only for want of two rates. The barriers out of bilayer silica's cage for Ar, Kr and Xe are 1% under, 11% over and 22% over those that we infer from release temperatures on Ru (Zhong et al., Adv. Funct. Mater. 29, 1806583), so their rise from Ar to Xe is 57% too steep. Ten wells on graphene are 19% deeper in all than values scaled from graphite's, and neon's twice as deep. Three wells' heights are within 4%. Of twelve measured limits on rates through perfect sheets, ten are met, and for two we have no rate. We found no measured barrier for a known vacancy, boundary or hole, so those are unchecked. The search can miss a lower path or minimum. Eight random cases were searched again, harder and from another seed: seven gave the same within 2 meV, and one a top 16% higher. In cells 1.8 times as large, three cases on graphene and h-BN had tops and wells within 7%. The other functionals are at the main one's lattice constant, so part of their spread is strain. In graphene and h-BN, RPBE gains about 0.8 eV for each Å by which the sheet's bonds lengthen in all, which can be most of a low barrier, and rev-vdW-DF2 a third of that. On the chalcogenides that turns the relaxations' noise into up to 0.01 eV, or all of helium's well. "], "members": [{"member": "H₂", "r²SCAN+rVV10": -0.056, "HSE06+D3(BJ)": -0.072, "rev-vdW-DF2": -0.064, "RPBE+D3(0)": -0.07}, {"member": "He", "r²SCAN+rVV10": -0.016, "HSE06+D3(BJ)": -0.023, "rev-vdW-DF2": -0.024, "RPBE+D3(0)": -0.026}, {"member": "Ne", "r²SCAN+rVV10": -0.061, "HSE06+D3(BJ)": -0.032, "rev-vdW-DF2": -0.04, "RPBE+D3(0)": -0.036}, {"member": "Ar", "r²SCAN+rVV10": -0.107, "HSE06+D3(BJ)": -0.102, "rev-vdW-DF2": -0.1, "RPBE+D3(0)": -0.085}], "agreement": {"margin": 0.02, "all methods": {"on_each_member's_sign": {"agree": 3, "disagree": 0, "too_close_to_tell": 1}, "on_each_pair's_order": {"agree": 3, "disagree": 0, "too_close_to_tell": 3}}, "HSE06+D3(BJ) against r²SCAN+rVV10": {"on_each_member's_sign": {"agree": 3, "disagree": 0, "too_close_to_tell": 1}, "on_each_pair's_order": {"agree": 4, "disagree": 0, "too_close_to_tell": 2}, "mean_difference": 0.00275, "mean_absolute_difference_as_percent_of_the_mean_size": 23.7, "mean_absolute_difference_in_changes_between_members_as_percent_of_their_mean_size": 52.9}, "rev-vdW-DF2 against r²SCAN+rVV10": {"on_each_member's_sign": {"agree": 3, "disagree": 0, "too_close_to_tell": 1}, "on_each_pair's_order": {"agree": 4, "disagree": 0, "too_close_to_tell": 2}, "mean_difference": 0.003, "mean_absolute_difference_as_percent_of_the_mean_size": 18.3, "mean_absolute_difference_in_changes_between_members_as_percent_of_their_mean_size": 36.7}, "RPBE+D3(0) against r²SCAN+rVV10": {"on_each_member's_sign": {"agree": 3, "disagree": 0, "too_close_to_tell": 1}, "on_each_pair's_order": {"agree": 3, "disagree": 0, "too_close_to_tell": 3}, "mean_difference": 0.00575, "mean_absolute_difference_as_percent_of_the_mean_size": 29.6, "mean_absolute_difference_in_changes_between_members_as_percent_of_their_mean_size": 53.6}}}]}